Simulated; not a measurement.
{"formula": "RbK5Br6", "space_group": "C2/m", "property": "band gap under pressure", "method": {"name": "r²SCAN+rVV10, from cells of slightly less and more volume with the shape and atoms relaxed, at 0 K", "program": "dft", "known_error": "In our tests of r²SCAN on nine mostly stiff crystals without moments, the gap's dE/d ln V was on average 1.0 eV from the measured one and its dE/dP 7 meV per GPa, though a soft crystal's error per GPa can be many times that."}, "notes": ["The remaining notes are on the crystal's structure and ground state.", "The gap of a halide in r²SCAN+rVV10 is typically 25 to 35% too narrow, by our tests."], "values": {"gap_slope_with_pressure_meV_per_GPa": 167, "gap_slope_with_log_volume_eV": -2.88, "least_direct_gap_slope_with_log_volume_eV": -2.88, "hydrostatic_bulk_modulus_GPa": 17.3}, "structure": {"cell": {"a": 8.077, "b": 13.987, "c": 8.074, "beta": 109.49}, "sites": [["Rb", "2a", 0, 0, 0], ["K", "2d", 0, 0.5, 0.5], ["K", "4g", 0, 0.3329, 0], ["K", "4h", 0, 0.1649, 0.5], ["Br", "4i", 0.2563, 0, 0.746], ["Br", "8j", 0.2446, 0.3296, 0.7456]], "relaxed_in": "r²SCAN+rVV10", "starting_structure": "a calculated one from the Alexandria database"}, "ground_state": {"method": "r²SCAN+rVV10", "program": "dft", "energy_above_hull_meV_per_atom": 3, "band_gap_eV": 5.0, "magnetic_order": "none"}, "notes_on_the_results": {"notes": ["With 2% less and more volume (steps of 0.02 in ln V), and the shape and atoms relaxed, the pressure changes by +0.36 and −0.33 GPa, which is a bulk modulus of 17.3 GPa. Each 1% of volume changes a by 0.33%, b by 0.34% and c by 0.33%, and the angles too.", "The r²SCAN+rVV10 gap changes by +58 meV when squeezed and by −57 meV when stretched, so dE/d ln V is −2.88 eV and dE/dP is 167.1 meV per GPa.", "The gap stays direct, so the least direct gap has nearly the same slope."]}, "run_times": {"this_property": ["r²SCAN+rVV10 relaxation in a fixed cell, 7 runs (12 atoms, 96 k-points): from 11 s to 53 s (both of those: 2 steps) on 16 vCPUs (Intel Xeon), summing to 2.1 min.", "r²SCAN+rVV10 single point with band energies, 3 runs (12 atoms, 3×3×3 k-mesh): from 5 s (bands at 30 k-points) to 7 s (bands at 48 k-points) on 16 vCPUs (Intel Xeon), summing to 19 s.", "Together these used 39 vCPU-minutes."]}}